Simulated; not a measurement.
{"formula": "Sr2SnSe5", "space_group": "P2_12_12", "property": "relaxed structure and ground state", "method": {"name": "BLYP", "program": "dft", "in_general": "The crystal is relaxed with density functional theory in a plane-wave PAW code, using BLYP, a GGA functional, with spin. DFT starts from a learned potential's guess (PET-MAD or PET-OMat) where that lies near the starting structure, and from the starting structure too where the guess goes far. A few collinear magnetic orders are tried wherever a moment survives, and the relaxation keeps the starting symmetry unless such an order lowers it. All this is at 0 K, for perfectly ordered crystals, without zero-point energy, spin–orbit coupling, a Hubbard U or long-range dispersion forces."}, "structure": {"cell": {"a": 12.456, "b": 17.322, "c": 8.971}, "sites": [["Sr", "4c", 0.1145, 0.1814, 0.2568], ["Sr", "4c", 0.1187, 0.1822, 0.7569], ["Sr", "4c", 0.2432, 0.4351, 0.2423], ["Sr", "4c", 0.2475, 0.431, 0.7443], ["Sn", "4c", 0.0519, 0.6034, 0.5131], ["Sn", "4c", 0.0915, 0.6741, 0.985], ["Se", "2a", 0, 0, 0.3511], ["Se", "2a", 0, 0, 0.8425], ["Se", "2b", 0, 0.5, 0.2897], ["Se", "2b", 0, 0.5, 0.7266], ["Se", "4c", 0.058, 0.8909, 0.5092], ["Se", "4c", 0.0622, 0.893, 0.009], ["Se", "4c", 0.1191, 0.3267, 0.9968], ["Se", "4c", 0.1321, 0.3211, 0.4942], ["Se", "4c", 0.125, 0.7348, 0.7204], ["Se", "4c", 0.1335, 0.7543, 0.2212], ["Se", "4c", 0.2422, 0.0756, 0.5137], ["Se", "4c", 0.2466, 0.5729, 0.9884]], "relaxed_in": "BLYP", "starting_structure": "a measured one from the Crystallography Open Database", "before_relaxation": {"space_group": "P2_12_12", "cell": {"a": 12.057, "b": 16.583, "c": 8.639}, "sites": [["Sr", "4c", 0.1148, 0.1787, 0.2545], ["Sr", "4c", 0.1172, 0.1793, 0.7584], ["Sr", "4c", 0.2457, 0.4294, 0.2415], ["Sr", "4c", 0.247, 0.4291, 0.7404], ["Sn", "4c", 0.053, 0.6034, 0.5], ["Sn", "4c", 0.0927, 0.674, 0.9855], ["Se", "2a", 0, 0, 0.3489], ["Se", "2a", 0, 0, 0.8433], ["Se", "2b", 0, 0.5, 0.273], ["Se", "2b", 0, 0.5, 0.7204], ["Se", "4c", 0.0579, 0.8914, 0.5117], ["Se", "4c", 0.061, 0.8933, 0.0115], ["Se", "4c", 0.1179, 0.3254, 0.9945], ["Se", "4c", 0.1279, 0.3186, 0.495], ["Se", "4c", 0.1309, 0.7389, 0.723], ["Se", "4c", 0.1333, 0.7482, 0.2344], ["Se", "4c", 0.2424, 0.0731, 0.5132], ["Se", "4c", 0.2454, 0.5698, 0.9876]]}}, "values": {"volume_Å3_per_atom": 30.24, "density_g_per_cm3": 4.73, "formation_energy_eV_per_atom": -1.173, "band_gap_eV": 0.83, "least_direct_gap_eV": 0.86, "magnetic_order": "none"}, "measured": ["Measured at an unlisted temperature: a = 12.057 Å, b = 16.583 Å and c = 8.639 Å (Assoud et al., Chemistry of Materials, 2004; COD 4000404). The relaxed volume is 12.1% larger. In the measured cell, the relaxed fractional coordinates put every atom within 0.16 Å of its measured place."], "notes_on_the_results": {"notes": ["Relaxed Sr₂SnSe₅: space group P2_12_12, 64 atoms in the primitive cell, 30.24 Å³ per atom, 4.73 g/cm³", "Neighbours: Sr1, Sr2 and Sr3 have 9 Se at 3.23 to 3.85 Å. Sr4 has 9 Se at 3.28 to 3.47 Å. Sn1 has 5 Se at 2.62 to 3.08 Å. Sn2 has 4 Se (1 at 2.59, 1 at 2.61 and 2 at 2.63 Å) [SnSe₄, with angles of 99 to 137°]. Se1 and Se2 have 2 Se at 2.47 to 2.50 Å (107 to 110° apart) and 4 Sr at 3.47 to 3.57 Å. Se3 and Se4 have 2 Sn at 2.70 to 2.77 Å (87 to 90° apart) and 2 Sr at 3.26 to 3.31 Å. Se5 and Se6 have 1 Se at 2.47 to 2.50 Å and 4 Sr at 3.31 to 3.45 Å. Se7, Se8, Se11 and Se12 have 1 Sn at 2.61 to 2.64 Å and 4 Sr at 3.23 to 3.43 Å. Se9 has 2 Sn at 2.63 and 3.08 Å and 3 Sr (1 at 3.37, 1 at 3.38 and 1 at 3.85 Å). Se10 has 1 Sn at 2.59 Å and 3 Sr (1 at 3.30, 1 at 3.33 and 1 at 3.41 Å). The shortest Sn–Sn distance is 3.81 Å.", "Formation energy: −1.173 eV per atom, from fcc Sr (space group Fm-3m), grey Sn (space group Fd-3m) and trigonal Se (space group P3_121).", "Magnetism: no moments survive from a start with parallel spins.", "Band gap (BLYP): 0.83 eV, indirect, from a point near k = (0.29, 0, 0) to Γ. At their nearest, the two edges' k-points lie 0.15 Å⁻¹ apart. The least direct gap is 0.86 eV, at Γ. Here k is in the reciprocal axes of the conventional cell."]}, "run_times": {"this_calculation": ["The learned potential PET-MAD, first guess at the structure, which DFT may not use (64 atoms): 13 s on 4 vCPUs (AMD EPYC).", "BLYP single point, 2 runs (64 atoms): 58 s (8 k-points, spin-polarised) and 58 s (24 k-points) on 16 vCPUs (AMD EPYC).", "BLYP relaxation, 2 runs (64 atoms): 47 s (12 k-points, 2 steps) and 3.8 min (8 k-points, 8 steps) on 16 vCPUs.", "BLYP single point with band energies, 2 runs (64 atoms, 12 k-points): 80 s (bands at 12 k-points) and 3.6 min (bands at 45 k-points) on 16 vCPUs (AMD EPYC).", "Together these used 3.1 vCPU-hours."]}}